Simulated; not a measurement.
{"formula": "IrTe6Br3", "space_group": "R-3c", "property": "infrared spectrum", "method": {"name": "r²SCAN+rVV10, from the harmonic vibrations at Γ and the Born charges, with the response to a field in r²SCAN", "program": "dft", "known_error": "In our tests of r²SCAN on 200 measured infrared and Raman lines of 41 crystals, half of the frequencies were within 1.6% and nine in ten within 7%, soft ones worst, but no intensity was compared with a measurement."}, "notes": ["By symmetry, the optical modes are 4A1g + 10Eg, seen in Raman spectra alone; 5A2u + 9Eu, seen in infrared spectra alone; and 4A1u + 6A2g, seen in neither.", "Only a few kinds of bond are examined in naming a mode's motion, so it may also stretch others.", "The lines are at their harmonic, transverse frequencies. Stability away from Γ wasn't calculated. Intensities are areas, averaged over directions and for a mole of the formula as it's written. A relative one has the largest as 100, and is null where symmetry forbids the line. Brackets give the direction of the field that is absorbed. Only the main shares of the kinetic energy are given.", "The values leave out spin–orbit coupling.", "The remaining notes are on the crystal's structure and ground state.", "In our tests on compounds of Rh, Ir, Pd, Pt or Au with oxygen or a halogen, the gap in r²SCAN+rVV10 was typically 30 to 50% narrower than HSE06's, which may itself be too wide.", "With spin–orbit coupling a gap in r²SCAN+rVV10 is usually too narrow, so it needn't be nearer the real one than the gap without."], "caution": "The crystal's structure or ground state is in some doubt; see the notes after the results.", "values": {"infrared_active_lines": 14, "strongest_line_cm-1": 76, "its_intensity_km_per_mol": 679, "total_intensity_km_per_mol": 1835, "highest_polar_longitudinal_frequency_cm-1": 185, "lines": [{"frequency_cm-1": 22, "symmetry": "A2g", "relative_intensity": null, "raman_active": false, "kinetic_energy": "Br 51%, Te 49%"}, {"frequency_cm-1": 29, "symmetry": "A2u (∥ c)", "relative_intensity": 6, "raman_active": false, "kinetic_energy": "Br 89%"}, {"frequency_cm-1": 29, "symmetry": "Eu (⊥ c)", "relative_intensity": 1, "raman_active": false, "kinetic_energy": "Br 84%"}, {"frequency_cm-1": 39, "symmetry": "Eg", "relative_intensity": null, "raman_active": true, "kinetic_energy": "Br 92%"}, {"frequency_cm-1": 43, "symmetry": "A2g", "relative_intensity": null, "raman_active": false, "kinetic_energy": "Br 77%, Te 23%"}, {"frequency_cm-1": 60, "symmetry": "Eu (⊥ c)", "relative_intensity": 0, "raman_active": false, "kinetic_energy": "Te 74%, Br 25%"}, {"frequency_cm-1": 64, "symmetry": "Eg", "relative_intensity": null, "raman_active": true, "kinetic_energy": "Te 60%, Ir 20%, Br 20%"}, {"frequency_cm-1": 65, "symmetry": "A1g", "relative_intensity": null, "raman_active": true, "kinetic_energy": "Te 77%, Br 23%"}, {"frequency_cm-1": 76, "symmetry": "A2u (∥ c)", "relative_intensity": 100, "raman_active": false, "kinetic_energy": "Br 81%, Te 17%"}, {"frequency_cm-1": 80, "symmetry": "Eg", "relative_intensity": null, "raman_active": true, "kinetic_energy": "Te 64%, Br 36%"}, {"frequency_cm-1": 89, "symmetry": "Eg", "relative_intensity": null, "raman_active": true, "kinetic_energy": "Te 66%, Br 25%"}, {"frequency_cm-1": 91, "symmetry": "A1u", "relative_intensity": null, "raman_active": false, "kinetic_energy": "Te 64%, Br 36%"}, {"frequency_cm-1": 91, "symmetry": "A2g", "relative_intensity": null, "raman_active": false, "kinetic_energy": "Te 77%"}, {"frequency_cm-1": 99, "symmetry": "A2g", "relative_intensity": null, "raman_active": false, "kinetic_energy": "Br 59%, Te 37%"}, {"frequency_cm-1": 100, "symmetry": "Eu (⊥ c)", "relative_intensity": 18, "raman_active": false, "kinetic_energy": "Br 54%, Te 37%"}, {"frequency_cm-1": 104, "symmetry": "Eg", "relative_intensity": null, "raman_active": true, "kinetic_energy": "Br 52%, Te 48%"}, {"frequency_cm-1": 114, "symmetry": "Eu (⊥ c)", "relative_intensity": 0, "raman_active": false, "kinetic_energy": "Br 69%, Te 31%"}, {"frequency_cm-1": 116, "symmetry": "A2u (∥ c)", "relative_intensity": 0, "raman_active": false, "kinetic_energy": "Te 99%"}, {"frequency_cm-1": 120, "symmetry": "Eg", "relative_intensity": null, "raman_active": true, "kinetic_energy": "Br 56%, Te 44%"}, {"frequency_cm-1": 122, "symmetry": "Eu (⊥ c)", "relative_intensity": 46, "raman_active": false, "kinetic_energy": "Te 63%, Br 36%"}, {"frequency_cm-1": 129, "symmetry": "Eg", "relative_intensity": null, "raman_active": true, "kinetic_energy": "Te 89%", "motion": "stretches Ir–Te"}, {"frequency_cm-1": 130, "symmetry": "A1g", "relative_intensity": null, "raman_active": true, "kinetic_energy": "Br 74%, Te 26%"}, {"frequency_cm-1": 130, "symmetry": "Eu (⊥ c)", "relative_intensity": 10, "raman_active": false, "kinetic_energy": "Te 92%", "motion": "stretches Ir–Te"}, {"frequency_cm-1": 130, "symmetry": "A1u", "relative_intensity": null, "raman_active": false, "kinetic_energy": "Br 61%, Te 39%"}, {"frequency_cm-1": 136, "symmetry": "A2u (∥ c)", "relative_intensity": 37, "raman_active": false, "kinetic_energy": "Te 86%"}, {"frequency_cm-1": 146, "symmetry": "Eg", "relative_intensity": null, "raman_active": true, "kinetic_energy": "Te 88%"}, {"frequency_cm-1": 155, "symmetry": "Eu (⊥ c)", "relative_intensity": 0, "raman_active": false, "kinetic_energy": "Te 96%"}, {"frequency_cm-1": 157, "symmetry": "A1g", "relative_intensity": null, "raman_active": true, "kinetic_energy": "Te 99%", "motion": "stretches Ir–Te"}, {"frequency_cm-1": 157, "symmetry": "A1u", "relative_intensity": null, "raman_active": false, "kinetic_energy": "Te 100%", "motion": "stretches Ir–Te"}, {"frequency_cm-1": 162, "symmetry": "A2g", "relative_intensity": null, "raman_active": false, "kinetic_energy": "Ir 70%, Te 29%", "motion": "stretches Ir–Te"}, {"frequency_cm-1": 164, "symmetry": "Eu (⊥ c)", "relative_intensity": 20, "raman_active": false, "kinetic_energy": "Te 79%, Ir 19%"}, {"frequency_cm-1": 165, "symmetry": "A2g", "relative_intensity": null, "raman_active": false, "kinetic_energy": "Te 87%"}, {"frequency_cm-1": 165, "symmetry": "Eg", "relative_intensity": null, "raman_active": true, "kinetic_energy": "Te 79%, Ir 19%", "motion": "stretches Ir–Te"}, {"frequency_cm-1": 174, "symmetry": "A2u (∥ c)", "relative_intensity": 5, "raman_active": false, "kinetic_energy": "Ir 73%, Te 26%", "motion": "stretches Ir–Te"}, {"frequency_cm-1": 174, "symmetry": "A1g", "relative_intensity": null, "raman_active": true, "kinetic_energy": "Te 98%"}, {"frequency_cm-1": 177, "symmetry": "Eu (⊥ c)", "relative_intensity": 25, "raman_active": false, "kinetic_energy": "Ir 51%, Te 49%", "motion": "stretches Ir–Te"}, {"frequency_cm-1": 178, "symmetry": "A1u", "relative_intensity": null, "raman_active": false, "kinetic_energy": "Te 97%"}, {"frequency_cm-1": 179, "symmetry": "Eg", "relative_intensity": null, "raman_active": true, "kinetic_energy": "Te 55%, Ir 45%", "motion": "stretches Ir–Te"}]}, "structure": {"cell": {"a": 14.773, "c": 9.832}, "sites": [["Ir", "6a", 0, 0, 0.25], ["Te", "36f", 0.0746, 0.1715, 0.0951], ["Br", "18e", 0.7296, 0, 0.25]], "relaxed_in": "r²SCAN+rVV10", "starting_structure": "a calculated one from the Materials Project"}, "ground_state": {"method": "r²SCAN+rVV10", "program": "dft", "energy_above_hull_meV_per_atom": 0, "magnetic_order": "none"}, "notes_on_the_results": {"notes": ["The Born charges, as means over directions and each element's atoms, are −0.89 for Ir, 1.29 for Te and −2.29 for Br. A line's dipole needn't follow from the mean Born charges, since their principal values run from −1.83 to −0.42 for Ir, from −0.98 to 4.47 for Te and from −3.27 to −0.42 for Br.", "The remaining notes are on the crystal's structure and ground state.", "The ground state's band edges weren't searched for again with spin–orbit coupling, so its gap with that may be too wide."]}, "run_times": {"this_property": ["r²SCAN+rVV10 finite-difference Γ-point phonons with their ground state (20 atoms, 54 k-points): 2.7 min on 16 vCPUs (AMD EPYC).", "r²SCAN DFPT permittivity and Born charges with their ground state (20 atoms, 54 k-points, further k-points of its own for the field's response): 92 s on 16 vCPUs (AMD EPYC).", "Together these used 67 vCPU-minutes."]}}